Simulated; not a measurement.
{"material": "amorphous SiO₂/largely crystalline HfO₂ with an oxide layer of 50% Tc and 50% Y, at 3.6×10¹⁴ cations/cm²", "family": "thinner and thicker dipole layers between amorphous silica and largely crystalline hafnia", "design": {"dopant": "Tc", "codopant": "Y", "share": 50, "cations": 4}, "added_cations_1e14_per_cm2": {"Tc": 1.81, "Y": 1.81}, "method": "Learned potentials made this structure. NEP89 quenched the two films, and PET-MAD relaxed them, and then, with every mass set to 25 u, melted the middle of the stack at 5000 K, held it at 3200 K for 4.5 ps, cooled it to 1400 K in 9 ps and then to 100 K, and relaxed it. r²SCAN at 500 eV (PAW, Γ point, dipole correction) then relaxed it for up to 12 steps, towards 0.12 eV/Å. Atoms tagged 0 stayed where the potentials put them, and those tagged 2 moved as one body. The undoped stacks' and crystalline oxides' values were calculated beforehand in the DFT code, with the same PAW files. A threshold shift is the vacuum step of a blank, which is the same stack with a layer of HfO₂, less this stack's. In trials with Tc alone, at eight cations a cell, no chain of bonds joined the silica to the hafnia in 8 of 11 cells. The shift of such a cell is that of two separate faces with the oxide between them, and not of a bonded gate stack. The blank's layer has as many cations as this one. What HSE06 adds to the blank is taken from a blank with eight. No cell was tested for whether bonds still join the silica to the hafnia.", "check_against_measurements": "At this dose the method failed its check. With La, Al and Y, mean shifts from the blank were 0.165 V off, where predicting no shift gives 0.166, though the three came out in the measured order. From the stack with no layer, which wasn't the check's zero, they were 0.05 V off. The measured values were interpolated or scaled from other doses, and the other elements and quantities are unchecked at this one. No measured shift was compared for Tc. Measured with Y alone, in other stacks: −0.14 V for 0.1 nm of its oxide, and −0.22 V for 0.7 nm (Zheng et al., IEEE Transactions on Electron Devices, 2022).", "limits": "There is no silicon channel, gate metal or fixed charge, and the layer was put at the interface by hand. The potentials have no explicit long-range electrostatics. PET-MAD's energies favour large dipoles more than r²SCAN's do, so it probably exaggerates differences between layers. The slab's free faces can set its gap. The melt's height is fixed by an assumed volume for each oxide, which the added thickness mostly repeats.", "note": "This is one small glass. Its step scatters from glass to glass by 0.6 to 1.2 V, depending on the layer, so only the mean of many is a prediction. A state's shares are as the DFT code divides it among the atoms, and another division would give other shares.", "zero_of_the_shifts": "The blank only adds HfO₂ to HfO₂, which should shift nothing, yet its vacuum step lies 0.21 ± 0.05 V from that of the stack with no layer, for an unknown cause. So the zero of these shifts is unsure by about that much, and those from the blank were mostly more negative than the measured ones.", "threshold_shift_of_all_cells_V": {"mean": -0.266, "standard_error": 0.083, "cells": 114, "mean_from_the_stack_with_no_layer": -0.044}, "left_out_of_the_mean_because": "the gap was under 0.2 eV", "r2SCAN": {"vacuum_step_hafnia_less_silica_eV": -3.551, "slab_gap_eV": 0.003, "highest_filled_state_shares": {"O": 0.95, "Si": 0.04, "Hf": 0.0, "Tc": 0.01, "Y": 0.0}, "lowest_empty_state_shares": {"O": 0.42, "Si": 0.0, "Hf": 0.04, "Tc": 0.54, "Y": 0.0}, "threshold_shift_V": 1.845, "largest_force_left_eV_per_angstrom": 0.105, "dopants": {"Tc": {"effective_coordination_number": 3.96, "oxygen_bond_angstrom": 1.761, "share_of_its_oxygens_on_Si": 0.0, "share_of_its_oxygens_on_Hf": 0.7}, "Y": {"effective_coordination_number": 5.48, "oxygen_bond_angstrom": 2.226, "share_of_its_oxygens_on_Si": 0.45, "share_of_its_oxygens_on_Hf": 0.73}}, "Si_O_Si_bridges": 43, "oxygens_on_one_Si": 10, "O_O_bonds": 0}, "structure_from_the_learned_potentials": {"cell_angstrom": [10.5, 10.5, 29.0], "elements": "O O O O O Si Si O Si Si Si Si O O O O O O Si O O O Si O Si Si O Si Si O O O O O O Si O O O O Si O O O O Si Si Si O O O Si Si Si O O O O O O O Si O O O Si O O Si Si O O Hf Hf O Hf Hf O Hf O O O O O Hf O O O O Hf O O Hf Hf Hf Hf Hf O Hf O O Hf Hf O O O O O O O O Hf O O Hf O Hf O O O O O Hf O O Hf O O O O O Hf O O O O Hf O Hf O O O Hf O O O O O O O O O Tc Y Y Tc O O", "tags": "11100010101011010011110001001100010111001110101101010011110111000111000021212112221112111112212111112221211122222222222121111112212221112112122211111111111111", "positions_angstrom": [[7.467, 0.584, 10.074], [1.532, 7.709, 10.065], [10.134, 8.631, 12.744], [3.056, 2.138, 5.434], [9.836, 2.84, 7.727], [6.588, 8.017, 8.684], [9.787, 7.06, 12.434], [6.633, 6.939, 7.48], [2.962, 8.262, 9.567], [5.746, 5.693, 6.992], [5.854, 3.439, 11.371], [9.728, 3.36, 6.173], [9.558, 9.553, 10.448], [3.204, 0.069, 12.38], [7.892, 8.933, 8.529], [0.462, 0.588, 12.127], [4.562, 0.267, 6.602], [6.863, 2.815, 7.667], [6.85, 6.35, 11.449], [2.282, 2.61, 11.435], [6.604, 2.18, 12.094], [6.507, 7.218, 10.105], [1.737, 2.535, 6.268], [1.404, 1.349, 7.344], [3.181, 6.99, 6.847], [1.154, 6.112, 10.127], [0.522, 5.616, 8.676], [4.098, 9.515, 7.468], [9.77, 10.028, 11.983], [7.336, 4.435, 17.993], [2.936, 9.624, 8.62], [5.341, 8.984, 8.357], [10.031, 4.957, 6.298], [10.344, 3.115, 12.22], [1.696, 6.51, 6.446], [0.744, 2.058, 11.428], [3.919, 8.475, 10.858], [4.459, 8.511, 13.531], [3.284, 7.019, 8.482], [5.412, 4.876, 8.353], [1.622, 2.086, 16.711], [0.422, 1.789, 9.84], [6.831, 4.739, 11.186], [1.871, 3.975, 7.036], [4.461, 3.967, 11.967], [6.883, 3.196, 6.072], [2.836, 4.105, 11.801], [4.298, 9.448, 12.16], [3.531, 8.483, 6.345], [5.31, 6.453, 15.314], [0.426, 2.668, 5.312], [5.596, 7.468, 14.017], [5.512, 3.273, 8.467], [0.095, 1.511, 8.3], [0.059, 6.171, 11.327], [8.254, 6.902, 12.007], [2.376, 5.126, 10.566], [2.266, 4.683, 13.161], [6.562, 4.777, 5.943], [5.793, 10.105, 11.878], [8.338, 0.16, 12.486], [8.571, 10.145, 9.323], [9.449, 0.382, 8.202], [4.343, 6.039, 6.267], [8.344, 2.953, 5.465], [7.01, 0.648, 11.655], [5.497, 2.763, 9.949], [5.851, 6.58, 12.697], [0.892, 5.282, 7.138], [4.426, 1.811, 6.225], [4.299, 2.592, 7.648], [5.72, 2.302, 5.377], [7.322, 1.773, 23.258], [9.103, 5.439, 18.137], [2.07, 0.629, 23.677], [0.244, 7.878, 19.591], [3.822, 1.78, 23.257], [5.52, 10.468, 16.654], [0.279, 2.745, 19.548], [2.067, 5.883, 23.685], [0.319, 3.033, 21.679], [9.07, 8.323, 23.627], [5.58, 9.313, 19.972], [1.778, 8.443, 15.986], [3.454, 2.7, 19.59], [5.574, 0.629, 23.681], [0.434, 1.472, 17.76], [10.126, 6.418, 13.899], [2.129, 7.155, 19.709], [7.324, 3.019, 19.553], [2.598, 3.075, 17.674], [0.317, 5.558, 21.87], [3.817, 7.033, 23.255], [0.276, 7.183, 15.704], [9.07, 9.69, 22.148], [7.734, 8.29, 16.33], [7.27, 8.009, 19.602], [5.443, 3.654, 19.94], [5.71, 5.519, 16.989], [9.023, 4.178, 20.044], [9.067, 5.881, 23.688], [0.319, 1.776, 23.258], [5.571, 9.694, 22.152], [3.915, 0.818, 18.733], [5.569, 5.885, 23.684], [1.315, 5.596, 15.825], [6.892, 8.314, 14.583], [2.076, 4.224, 20.002], [7.322, 0.308, 21.86], [5.569, 3.071, 23.632], [9.07, 3.068, 23.64], [2.069, 9.697, 22.149], [2.066, 8.324, 23.621], [0.319, 8.284, 21.668], [7.32, 7.03, 23.257], [0.319, 0.311, 21.862], [9.069, 4.44, 22.166], [7.329, 3.031, 21.679], [5.566, 8.325, 23.627], [0.28, 6.806, 17.876], [3.82, 8.285, 21.669], [0.058, 4.137, 18.05], [2.369, 9.663, 17.31], [6.392, 1.293, 19.008], [8.513, 3.604, 15.018], [9.393, 0.067, 18.206], [8.934, 6.812, 19.614], [7.324, 8.28, 21.671], [3.818, 5.557, 21.872], [2.53, 0.801, 16.332], [3.823, 0.311, 21.865], [5.57, 4.445, 22.162], [2.071, 3.07, 23.632], [8.114, 1.724, 17.054], [1.89, 1.63, 20.076], [8.797, 6.555, 16.345], [0.318, 7.032, 23.254], [7.414, 9.523, 18.08], [4.124, 7.466, 19.609], [9.068, 0.624, 23.678], [4.132, 5.887, 18.097], [7.321, 5.557, 21.871], [2.067, 4.444, 22.161], [3.821, 3.033, 21.675], [9.132, 9.353, 19.952], [9.052, 1.625, 19.548], [6.938, 1.394, 14.638], [0.797, 9.538, 18.614], [6.712, 7.127, 17.714], [5.904, 3.537, 16.09], [9.456, 9.262, 16.536], [0.953, 2.772, 15.489], [7.358, 2.575, 15.72], [1.978, 5.302, 17.865], [0.428, 4.194, 13.995], [5.44, 10.439, 18.32], [4.041, 8.809, 18.085], [5.831, 6.706, 20.122]]}, "structure_after_r2SCAN": {"cell_angstrom": [10.5, 10.5, 29.0], "elements": "O O O O O Si Si O Si Si Si Si O O O O O O Si O O O Si O Si Si O Si Si O O O O O O Si O O O O Si O O O O Si Si Si O O O Si Si Si O O O O O O O Si O O O Si O O Si Si O O Hf Hf O Hf Hf O Hf O O O O O Hf O O O O Hf O O Hf Hf Hf Hf Hf O Hf O O Hf Hf O O O O O O O O Hf O O Hf O Hf O O O O O Hf O O Hf O O O O O Hf O O O O Hf O Hf O O O Hf O O O O O O O O O Tc Y Y Tc O O", "tags": "11100010101011010011110001001100010111001110101101010011110111000111000021212112221112111112212111112221211122222222222121111112212221112112122211111111111111", "positions_angstrom": [[7.454, 0.571, 10.076], [1.523, 7.686, 10.087], [10.065, 8.604, 12.736], [3.056, 2.138, 5.434], [9.836, 2.84, 7.727], [6.588, 8.017, 8.684], [9.652, 7.069, 12.353], [6.633, 6.939, 7.48], [2.933, 8.253, 9.534], [5.746, 5.693, 6.992], [5.831, 3.438, 11.363], [9.728, 3.36, 6.173], [9.549, 9.569, 10.454], [3.11, 0.137, 12.164], [7.892, 8.933, 8.529], [0.409, 0.586, 12.177], [4.562, 0.267, 6.602], [6.863, 2.815, 7.667], [6.742, 6.359, 11.394], [2.262, 2.588, 11.494], [6.632, 2.203, 12.077], [6.381, 7.222, 10.079], [1.737, 2.535, 6.268], [1.404, 1.349, 7.344], [3.181, 6.99, 6.847], [1.131, 6.094, 10.134], [0.522, 5.616, 8.676], [4.098, 9.515, 7.468], [9.716, 10.018, 11.996], [6.608, 4.252, 17.854], [2.936, 9.624, 8.62], [5.341, 8.984, 8.357], [10.031, 4.957, 6.298], [10.301, 3.104, 12.105], [1.696, 6.51, 6.446], [0.741, 2.012, 11.408], [3.909, 8.466, 10.808], [4.23, 8.54, 13.404], [3.284, 7.019, 8.482], [5.412, 4.876, 8.353], [0.827, 2.075, 16.603], [0.461, 1.729, 9.839], [6.789, 4.749, 11.177], [1.871, 3.975, 7.036], [4.444, 3.934, 12.012], [6.883, 3.196, 6.072], [2.817, 4.085, 11.857], [4.214, 9.496, 12.047], [3.531, 8.483, 6.345], [5.08, 6.616, 15.278], [0.426, 2.668, 5.312], [5.369, 7.515, 13.88], [5.512, 3.273, 8.467], [0.095, 1.511, 8.3], [0.014, 6.152, 11.336], [8.142, 6.988, 11.86], [2.331, 5.107, 10.635], [2.24, 4.617, 13.242], [6.562, 4.777, 5.943], [5.706, 10.174, 11.87], [8.278, 0.131, 12.503], [8.566, 10.15, 9.312], [9.449, 0.382, 8.202], [4.343, 6.039, 6.267], [8.344, 2.953, 5.465], [6.98, 0.658, 11.642], [5.463, 2.761, 9.954], [5.723, 6.564, 12.639], [0.892, 5.282, 7.138], [4.426, 1.811, 6.225], [4.299, 2.592, 7.648], [5.72, 2.302, 5.377], [6.515, 1.688, 23.164], [8.315, 5.398, 18.061], [1.262, 0.545, 23.584], [-0.522, 7.831, 19.491], [3.014, 1.695, 23.164], [4.7, 10.469, 16.504], [-0.521, 2.687, 19.444], [1.259, 5.798, 23.592], [-0.488, 2.948, 21.585], [8.262, 8.238, 23.533], [4.794, 9.25, 19.88], [1.05, 8.481, 16.021], [2.655, 2.588, 19.504], [4.767, 0.544, 23.587], [-0.359, 1.416, 17.624], [9.776, 6.363, 13.815], [1.373, 7.103, 19.614], [6.53, 2.938, 19.459], [1.8, 3.009, 17.624], [-0.49, 5.473, 21.777], [3.01, 6.948, 23.162], [-0.341, 7.134, 15.677], [8.263, 9.606, 22.055], [7.067, 8.073, 16.25], [6.511, 7.928, 19.517], [4.646, 3.572, 19.841], [5.043, 5.416, 16.879], [8.216, 4.099, 19.96], [8.26, 5.796, 23.594], [-0.488, 1.691, 23.165], [4.764, 9.609, 22.059], [3.098, 0.7, 18.618], [4.762, 5.8, 23.591], [0.81, 5.619, 15.804], [6.64, 8.401, 14.401], [1.296, 4.134, 19.933], [6.515, 0.223, 21.766], [4.762, 2.986, 23.539], [8.263, 2.983, 23.547], [1.261, 9.612, 22.055], [1.259, 8.239, 23.527], [-0.489, 8.199, 21.574], [6.513, 6.945, 23.164], [-0.489, 0.226, 21.769], [8.262, 4.355, 22.072], [6.522, 2.946, 21.586], [4.758, 8.241, 23.533], [-0.468, 6.725, 17.82], [3.013, 8.2, 21.575], [-0.71, 4.102, 17.983], [1.604, 9.744, 17.314], [5.615, 1.199, 18.886], [7.6, 3.404, 14.791], [8.581, -0.001, 18.078], [8.2, 6.745, 19.585], [6.517, 8.195, 21.577], [3.011, 5.472, 21.778], [1.736, 0.801, 16.194], [3.016, 0.226, 21.771], [4.762, 4.36, 22.069], [1.264, 2.986, 23.539], [7.309, 1.486, 16.802], [1.08, 1.544, 19.978], [8.18, 6.38, 16.181], [-0.49, 6.947, 23.161], [6.569, 9.368, 17.922], [3.365, 7.441, 19.495], [8.261, 0.54, 23.585], [3.448, 5.871, 17.936], [6.514, 5.472, 21.778], [1.259, 4.359, 22.068], [3.014, 2.948, 21.582], [8.297, 9.298, 19.842], [8.245, 1.57, 19.397], [5.908, 1.312, 14.455], [0.022, 9.53, 18.602], [6.22, 6.832, 17.735], [5.074, 3.462, 16.016], [8.748, 9.068, 16.558], [0.192, 2.841, 15.406], [6.475, 2.42, 15.554], [1.26, 5.255, 17.864], [0.28, 4.283, 13.855], [4.661, 10.358, 18.164], [3.295, 8.757, 17.951], [5.032, 6.655, 20.042]]}, "run_times": ["melt and quench of 2 cells with the learned potential PET-MAD, 64 runs (158 atoms): 2,080 to 5,128 s each on 4 vCPUs (AMD EPYC, Intel Xeon).", "r²SCAN relaxation, 128 runs (158 atoms): 125 to 677 s each on 16 vCPUs (AMD EPYC, Intel Xeon).", "HSE06 single point, 3 runs (158 atoms): 720 to 1,061 s each on 16 vCPUs (AMD EPYC)."]}